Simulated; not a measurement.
{"formula": "HfZrNi", "space_group": "Ima2", "property": "orbital make-up of the electronic states", "method": {"name": "r²SCAN, with Löwdin's projections of the states", "program": "our DFT code", "known_error": "In our tests on 61 crystals, our DFT code and VASP agreed within 0.05 eV on a centre and 1 point on a share nine times in ten, but another choice of orbitals often changes a share by 10 to 60% of itself, and typically moves a centre by 0.1 eV, or by 0.3 for an early metal's d and 0.7 for a metal's p."}, "notes": ["Our DFT code projects the states on free atoms' orbitals, made orthogonal by Löwdin's method, and our own script averages over energy, so counts and shares are approximate.", "A shell's centre is the mean energy of the middle 80% of its filled states, over all its element's atoms, and its marks are the means around their 10% and 90% points. Its count includes its share of the bonds, so a formally empty shell has one too.", "Energies are from the Fermi level, and states are counted down to −12 eV, or −17 for Hf 5d and Zr 4d. A shell may have gaps between its marks, so its centre is a mean and needn't be a level. Weight in a distant band can pull a mark far out, and the centre too.", "Densities of states are of both spins, and are converged to about 5%, except beside narrow peaks and in dips. Those at the Fermi level are averaged over about 0.1 eV, so beside a steep edge they take in its tail.", "The rest of the states lies in shells that aren't named, such as most elements' outer s, or in no orbital, as between the atoms. Most metals' empty p shells aren't projected on, so their neighbours' counts and shares take in part of that weight.", "These states are calculated without spin–orbit coupling, which would split Hf 5d."], "values": {"filled_shells": {"Hf 5d": {"electrons_per_atom": 3.1, "centre_eV": -1.68, "lower_mark_eV": -3.7, "upper_mark_eV": -0.3}, "Zr 4d": {"electrons_per_atom": 3.2, "centre_eV": -1.64, "lower_mark_eV": -3.8, "upper_mark_eV": -0.3}, "Ni 3d": {"electrons_per_atom": 8.8, "centre_eV": -2.4, "lower_mark_eV": -3.3, "upper_mark_eV": -1.3}}, "states_at_the_fermi_level_per_eV_per_atom": 0.86, "mean_states_per_eV_per_atom_in_ranges_from_the_fermi_level": {"−1.5 to 0 eV": 1.04, "−0.3 to 0 eV": 1.19, "0 to 0.3 eV": 0.73, "0 to 1.5 eV": 0.97}, "shares_at_the_fermi_level_percent": {"Zr 4d": 35, "Hf 5d": 35, "Ni 3d": 13, "the rest": 17}, "states_at_the_fermi_level_per_eV_per_atom_of_its_element": {"Hf 5d": 0.89, "Zr 4d": 0.9, "Ni 3d": 0.34}}, "structure": {"cell": {"a": 5.237, "b": 6.451, "c": 6.4}, "sites": [["Hf", "4b", 0.25, 0.1649, 0], ["Zr", "4b", 0.25, 0.6638, 0.1706], ["Ni", "4a", 0, 0, 0.3325]], "relaxed_in": "r²SCAN", "starting_structure": "a calculated one from the Alexandria database"}, "ground_state": {"method": "r²SCAN", "program": "our DFT code", "energy_above_hull_meV_per_atom": 26, "magnetic_order": "none"}, "notes_on_the_results": {"notes": ["Within 1.5 eV of the Fermi level the density of states, per eV and atom and averaged over about 0.1 eV, is highest (1.69) at −0.50 eV. It stays above half of that from −0.93 to +0.03 eV. Within 1.5 eV of the Fermi level it is lowest (0.55) at −1.10 eV.", "The remaining notes are on the crystal's structure and ground state.", "Another structure of this formula, one from Alexandria in space group Fmmm, lies 7 meV per atom below the crystal."]}, "run_times": {"this_property": ["Our DFT code, r²SCAN single point with density of states (6 atoms, 9×9×9 k-mesh, 16×16×16 k-mesh for the density of states): 44 s on 16 vCPUs (AMD EPYC)."]}}